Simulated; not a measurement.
{"formula": "NiC4O4·6H2O", "space_group": "P2_1/c", "property": "orbital make-up of the electronic states", "method": {"name": "r²SCAN+U+rVV10 (U = 2.4 eV on Ni), with Löwdin's projections of the states", "program": "our DFT code", "known_error": "In our tests on eleven compounds of Cr to Ni, VASP's U, which acts on other orbitals than our DFT code's, gave the d states 1 to 9 points more of the valence edge, in one made the lowest empty state another band's, and moved the d states' centre up by up to 0.4 eV and the anion's p down by up to 0.6 in the five where those were compared, while another choice of orbitals often changes a share by 10 to 60% of itself."}, "notes": ["Our DFT code projects the states on free atoms' orbitals, made orthogonal by Löwdin's method, and our own script averages over energy, so counts and shares are approximate.", "A shell's centre is the mean energy of the middle 80% of its filled states, over all its element's atoms, and its marks are the means around their 10% and 90% points. Its count includes its share of the bonds, so a formally empty shell has one too.", "Energies are from the valence-band top, and states are counted down to −12 eV. A shell may have gaps between its marks, so its centre is a mean and needn't be a level. Weight in a distant band can pull a mark far out, and the centre too.", "The U lowers the filled states of the shell that it acts on and raises the empty ones, so these figures depend on its size.", "The shares of the highest filled and the lowest empty state are means over any states that are degenerate with them. Those within 0.3 eV can differ, since a flatter band nearby can outweigh that state.", "The rest of the states lies in shells that aren't named, such as most elements' outer s, or in no orbital, as between the atoms. Most metals' empty p shells aren't projected on, so their neighbours' counts and shares take in part of that weight.", "The remaining notes are on the crystal's structure and ground state.", "In our tests on oxides of divalent Mn or Ni, the gap in r²SCAN with a U was mostly too narrow, by up to 1.8 eV.", "r²SCAN+U+rVV10 can choose the wrong magnetic order, or give one to a crystal that really has none."], "caution": "Some of these results are doubtful; see the notes after them.", "values": {"filled_shells": {"Ni 3d": {"electrons_per_atom": 8.2, "centre_eV": -2.03, "lower_mark_eV": -4.9, "upper_mark_eV": -0.6}, "H 1s": {"electrons_per_atom": 0.4, "centre_eV": -7.17, "lower_mark_eV": -8.1, "upper_mark_eV": -4.2}, "C 2p": {"electrons_per_atom": 2.3, "centre_eV": -4.84, "lower_mark_eV": -10.6, "upper_mark_eV": -0.9}, "O 2p": {"electrons_per_atom": 4.9, "centre_eV": -3.76, "lower_mark_eV": -7.7, "upper_mark_eV": -1.0}}, "shares_within_0.3_eV_of_the_valence_band_top_percent": {"O 2p": 63, "Ni 3d": 19, "C 2p": 14, "the rest": 2}, "shares_within_0.3_eV_of_the_conduction_band_bottom_percent": {"C 2p": 62, "O 2p": 34, "Ni 3d": 1, "the rest": 4}, "shares_of_the_highest_filled_state_percent": {"O 2p": 63, "C 2p": 17, "Ni 3d": 17, "the rest": 2}, "shares_of_the_lowest_empty_state_percent": {"C 2p": 62, "O 2p": 33, "the rest": 4}, "other_spins_edge_below_the_valence_band_top_eV": 0.37, "other_spins_edge_above_the_conduction_band_bottom_eV": 0.01, "top_and_bottom_have_opposite_spins": false}, "structure": {"cell": {"a": 8.884, "b": 10.261, "c": 4.968, "beta": 95.8}, "sites": [["Ni", "2a", 0, 0, 0], ["H", "4e", 0.0047, 0.2437, 0.8185], ["H", "4e", 0.141, 0.5674, 0.0816], ["H", "4e", 0.166, 0.1775, 0.8781], ["H", "4e", 0.2209, 0.6349, 0.3436], ["H", "4e", 0.3741, 0.7256, 0.6753], ["H", "4e", 0.4852, 0.6652, 0.481], ["C", "4e", 0.3127, 0.0565, 0.2494], ["C", "4e", 0.4429, 0.0166, 0.4322], ["O", "4e", 0.0615, 0.1632, 0.7976], ["O", "4e", 0.1204, 0.6118, 0.25], ["O", "4e", 0.1857, 0.0072, 0.2869], ["O", "4e", 0.3354, 0.1356, 0.0656], ["O", "4e", 0.3792, 0.6933, 0.4909]], "relaxed_in": "r²SCAN+U+rVV10 (U = 2.4 eV on Ni)", "starting_structure": "a calculated one from the Materials Cloud three-dimensional crystals database, as copied in the data set Massive Atomic Diversity"}, "ground_state": {"method": "r²SCAN+U+rVV10", "program": "our DFT code", "energy_above_hull_meV_per_atom": 120, "magnetic_order": "ferromagnetic", "kind_of_order_is_decided_in_this_method": false}, "notes_on_the_results": {"notes": ["What a shell has below the lowest energy that is counted, as in the 2s bands of N, O and F, is left out, so its count can be short. That limit may run through a band here, so the marks and centres of C 2p may depend on it.", "The remaining notes are on the crystal's structure and ground state.", "The magnetic order is undecided, since the lowest states are too close to rank with confidence."]}, "run_times": {"this_property": ["Our DFT code, r²SCAN+U+rVV10 single point with density of states (54 atoms, 45 k-points, 462-point k-mesh for the density of states, spin-polarised): 3.4 min on 16 vCPUs (AMD EPYC)."]}}